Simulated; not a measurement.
{"formula": "La2Mg16Ag", "space_group": "R3m", "property": "vacancy", "of": {"defect": "Ag vacancy", "charge": 0}, "method": {"name": "r²SCAN supercell, relaxed in a fixed cell", "program": "dft", "known_error": "In 25 pure metals the vacancy's energy was 0.3 eV from the measured one on average and up to 1.1 eV off; no alloy or metallic compound was checked, and of magnetic compounds only two oxides, whose O vacancies were 0.3 and 0.9 eV too high."}, "notes": ["It is in a supercell of 57 atoms that repeats every 10.3 Å.", "In the compound the chemical potential of Ag is at most its element's, and wherever it is lower, the vacancy costs less by as much."], "structure": {"cell": {"a": 10.265, "c": 15.14}, "sites": [["La", "3a", 0, 0, 0], ["La", "3a", 0, 0, 0.3358], ["Mg", "3a", 0, 0, 0.5799], ["Mg", "9b", 0.1652, 0.8348, 0.1544], ["Mg", "9b", 0.1686, 0.8314, 0.848], ["Mg", "9b", 0.1715, 0.8285, 0.5013], ["Mg", "18c", 0.0004, 0.2978, 0.6684], ["Ag", "3a", 0, 0, 0.7714]], "relaxed_in": "r²SCAN", "starting_structure": "a calculated one from the Alexandria database"}, "values": {"formation_energy_with_its_atom_put_in_its_element_eV": 1.35, "the_same_with_no_atom_moved_eV": 1.45, "element_as": "fcc Ag (space group Fm-3m)", "change_of_net_moment_muB": 0.0}, "ground_state": {"method": "r²SCAN", "program": "dft", "energy_above_hull_meV_per_atom": 22, "magnetic_order": "none"}, "notes_on_the_results": {"notes": ["Relaxing moves the nearest atoms: 13 Mg by between 0.06 Å inwards and 0.16 Å outwards; 1 La by 0.05 Å outwards.", "A learned potential (PET-OMat) gave DFT its first guess. It also pushed the atoms around this vacancy to look for other minima, and the lowest that it reached in that way led DFT to a higher form. Also relaxed: the same site from a pushed guess, 0.03 eV higher (its largest move is Mg's 0.81 Å and its shortest new contact is Mg–Mg at 3.57 Å)."]}, "run_times": {"this_property": ["The learned potential PET-OMat, relaxations of a supercell with a vacancy (56 atoms, 1 defect position): 30 s on 16 vCPUs (Intel Xeon).", "r²SCAN relaxation in a fixed cell, 3 runs (18 k-points, 4 steps): from 22 s to 61 s (both of those: 56 atoms) on 16 vCPUs, summing to 2.2 min.", "r²SCAN single point, 8 runs: from 21 s (19 atoms, 432 k-points) to 72 s (56 atoms, 144 k-points) on 16 vCPUs, summing to 6.0 min.", "r²SCAN single point (19 atoms, 54 k-points): 48 s on 4 vCPUs (Intel Xeon).", "Together these used 2.4 vCPU-hours.", "Its runs, timed or not, include those on the perfect crystal, but not any shared ones behind its element's energy."]}}